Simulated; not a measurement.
{"formula": "BaFeSi4O10", "space_group": "P4/ncc", "property": "relaxed structure and ground state", "method": {"name": "PBE+D3", "program": "dft", "in_general": "The crystal is relaxed with density functional theory in a plane-wave PAW code, using PBE+D3, with spin. That is PBE, a GGA functional, with the D3(BJ) correction for dispersion forces. DFT starts from a learned potential's guess (PET-MAD or PET-OMat) where that lies near the starting structure, and from the starting structure too where the guess goes far. A few collinear magnetic orders are tried wherever a moment survives, and the relaxation keeps the starting symmetry unless such an order lowers it. All this is at 0 K, for perfectly ordered crystals, without zero-point energy, spin–orbit coupling or a Hubbard U."}, "caution": "Some of these results are doubtful; see the notes after them.", "values": {"volume_Å3_per_atom": 14.47, "density_g_per_cm3": 3.34, "formation_energy_eV_per_atom": -2.648, "band_gap_eV": 1.26, "least_direct_gap_eV": 1.26, "magnetic_order": "antiferromagnetic", "net_spin_moment_μB_per_formula_unit": 0.0, "largest_atomic_spin_moment_μB": 3.31}, "structure": {"origin_choice": 2, "cell": {"a": 7.551, "c": 16.247}, "sites": [["Ba", "4b", 0.75, 0.25, 0], ["Fe", "4c", 0.25, 0.25, 0.0913], ["Si", "16g", 0.0153, 0.0671, 0.3458], ["O", "8f", 0.531, 0.469, 0.25], ["O", "16g", 0.0014, 0.2187, 0.864], ["O", "16g", 0.0229, 0.1178, 0.0899]], "relaxed_in": "PBE+D3", "starting_structure": "a measured one from the Crystallography Open Database", "before_relaxation": {"space_group": "P4/ncc", "origin_choice": 2, "cell": {"a": 7.516, "c": 16.077}, "sites": [["Ba", "4b", 0.75, 0.25, 0], ["Fe", "4c", 0.25, 0.25, 0.092], ["Si", "16g", 0.0191, 0.0646, 0.3452], ["O", "8f", 0.5258, 0.4742, 0.25], ["O", "16g", 0.0025, 0.2223, 0.8623], ["O", "16g", 0.0254, 0.1085, 0.09]]}}, "measured": ["Measured at an unlisted temperature: a = 7.516 Å and c = 16.077 Å (Hazen and Burnham, American Mineralogist 59, 1166, 1974; COD 9000418). The relaxed volume is 2.0% larger. In the measured cell, the relaxed fractional coordinates put every atom within 0.08 Å of its measured place."], "notes_on_the_results": {"notes": ["Relaxed BaFeSi₄O₁₀: space group P4/ncc, 64 atoms in the primitive cell, 14.47 Å³ per atom, 3.34 g/cm³", "Neighbours: Ba has 8 O (4 at 2.72 and 4 at 2.92 Å) [4 more O at 3.58 Å]. Fe has 4 O at 1.98 Å [FeO₄ square]. Si has 4 O at 1.60 to 1.65 Å [SiO₄ tetrahedron, angles 105 to 115°]. O1 has 2 Si at 1.62 Å (176° apart). O2 has 2 Si at 1.64 and 1.65 Å (150° apart) and 1 Ba at 2.92 Å. O3 has 1 Si at 1.60 Å, 1 Fe at 1.98 Å (Si–O–Fe 132°) and 1 Ba at 2.72 Å. The shortest Si–Si distance is 3.18 Å, Fe–Si 3.28 Å and Ba–Si 3.49 Å.", "Formation energy: −2.648 eV per atom, from bcc Ba (space group Im-3m), ferromagnetic bcc Fe (space group Im-3m), Si (space group Fd-3m) and O₂ molecules.", "D3's coefficients for Fe aren't steady in this crystal. As its lengths go from 85% to 102%, their change moves D3's energy by 15.5 meV per atom, by the program s-dftd3. In our tests of HSE06+D3, crystals in which it moved by over 8 meV per atom typically came out 2% larger in volume than in r²SCAN+rVV10, and others 3% smaller. So this cell and its energy may be false.", "Magnetism: undecided, since the lowest states are too close to rank with confidence. One has a net moment of 4.0 μB per formula unit, and the results here are for another, which is antiferromagnetic, with no net moment. Spins are parallel out to 6.11 Å, and opposed in all of the Fe–Fe pairs at 7.42 Å and in none at 7.55 Å. The spins form (001) layers 3.0 to 5.2 Å apart, two up and two down. The moments within atomic spheres, whose radii are about 0.4 of each atom's shortest bond and so grow with it, are Fe ±3.31, O3 ±0.06 μB. With these spins parallel, the net moment is 4.00 μB per formula unit, which counts the spin outside the spheres too.", "This is the lowest state found from seven collinear starts. On the structure relaxed from parallel spins, rougher runs with fewer k-points give the states these energies in meV per Fe, by the share of Fe–Fe pairs that are opposed: half at 6.11 Å and half at 7.42 Å, −0.2; this order (none at 6.11 Å and all at 7.42 Å), −0.1; parallel, 0; all at 6.11 Å and all at 7.42 Å, +0.1. With the full k-points, and relaxed only where that promised a gain, this state lies 0.1 meV per Fe below parallel spins. Relaxing this order promised next to no gain, so its structure is the one to which the parallel start relaxed. The order that is lowest in the list has no final run to set against this one, so the pattern of the opposed spins is in doubt. The list leaves out further states, from +0.2 up.", "Band gap (PBE+D3): 1.26 eV, direct, at a point near k = (0.38, 0.21, 0.25). The valence bands are as high at A, to within 0.01 eV. The conduction bands are as low at X, to within 0.01 eV. Here k is in the reciprocal axes of the conventional cell."], "on_the_method": {"caveats": ["Relaxing this order promised next to no gain, so its structure is the one to which the parallel start relaxed. The order that is lowest in the list has no final run to set against this one, so the pattern of the opposed spins is in doubt.", "D3's coefficients for Fe aren't steady in this crystal. As its lengths go from 85% to 102%, their change moves D3's energy by 15.5 meV per atom, by the program s-dftd3. In our tests of HSE06+D3, crystals in which it moved by over 8 meV per atom typically came out 2% larger in volume than in r²SCAN+rVV10, and others 3% smaller. So this cell and its energy may be false.", "D3's coefficients change steeply with this crystal's size, which may have given it a false cell, energy, modulus or magnetic order."]}}, "run_times": {"this_calculation": ["The learned potential PET-OMat, first guess at the structure, which DFT may not use (64 atoms): 10 s on 4 vCPUs (AMD EPYC).", "PBE+D3 single point, 4 runs (spin-polarised): from 22 s (64 atoms, 18 k-points) to 56 s (64 atoms, 75 k-points) on 16 vCPUs (AMD EPYC), summing to 2.2 min.", "PBE+D3 single point, 6 runs (64 atoms, 8 k-points, light settings): from 12 s to 24 s (spin-polarised) on 4 vCPUs (AMD EPYC), summing to 2.0 min.", "PBE+D3 relaxation (64 atoms, 18 k-points, spin-polarised, 6 steps): 44 s on 16 vCPUs (AMD EPYC).", "PBE+D3 single point with band energies, 2 runs (64 atoms, 75 k-points, spin-polarised): 41 s (bands at 18 k-points) and 52 s (bands at 35 k-points) on 16 vCPUs (AMD EPYC).", "s-dftd3, D3 dispersion energies at several volumes (64 atoms): 1 s on 4 vCPUs (AMD EPYC).", "Together these used 81 vCPU-minutes."]}}